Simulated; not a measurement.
{"formula": "BaCaLaBiO6", "space_group": "P4_2/nnm", "property": "band gap", "method": {"name": "HSE06, without phonons or spin–orbit coupling, but for the values that name the coupling", "program": "dft", "known_error": "In our tests on 150 semiconductors to which it gave 1 to 4 eV, HSE06 missed the measured gap by 0.3 eV on average, and was up to about 1 eV too narrow in ionic ones."}, "notes": ["The change that spin–orbit coupling makes to the gap is from HSE06 made self-consistent with it."], "caution": "The crystal's structure or ground state is in some doubt; see the notes after the results.", "values": {"band_gap_eV": 3.84, "gap_type": "indirect", "valence_top_at": "A", "conduction_bottom_at": "Γ", "least_direct_gap_eV": 3.93, "least_direct_gap_at": "Γ", "band_gap_with_spin_orbit_eV": 3.86, "least_direct_gap_with_spin_orbit_eV": 3.94}, "structure": {"origin_choice": 2, "cell": {"a": 8.547, "c": 8.425}, "sites": [["Ba", "4c", 0.25, 0.25, 0.25], ["Ca", "4e", 0, 0, 0.5], ["La", "2a", 0.25, 0.75, 0.25], ["La", "2b", 0.75, 0.25, 0.25], ["Bi", "4f", 0, 0, 0], ["O", "8m", 0.0527, 0.9473, 0.2379], ["O", "16n", 0.0079, 0.7392, 0.5552]], "relaxed_in": "r²SCAN", "starting_structure": "a calculated one from the Materials Project"}, "ground_state": {"method": "r²SCAN", "program": "dft", "energy_above_hull_meV_per_atom": 17, "band_gap_eV": 2.85, "band_gap_with_spin_orbit_eV": 2.86, "magnetic_order": "none"}, "notes_on_the_results": {"notes": ["The remaining notes are on the crystal's structure and ground state.", "The crystal's relaxation began in space group Pnnn with 40 atoms in the primitive cell, and ended within 0.03 Å of the higher symmetry of space group P4_2/nnm.", "Learned potentials relaxed some other structures of this formula and put them higher, and DFT didn't calculate them, so one may still be lower."]}, "run_times": {"this_property": ["HSE06 single point with band energies (40 atoms, 3×3×3 k-mesh, bands at 7 k-points): 54 s on 32 vCPUs (AMD EPYC).", "HSE06 single point with band energies (40 atoms, 8 k-points, bands at 1 k-point): 27 s on 16 vCPUs (AMD EPYC).", "HSE06+SOC single point with band energies (40 atoms, 8 k-points, bands at 1 k-point): 2.4 min on 32 vCPUs (AMD EPYC).", "Together these used 1.9 vCPU-hours."]}}